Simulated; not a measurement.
{"formula": "ZrNbAl4", "space_group": "F-43m", "property": "electric field gradients and quadrupole couplings", "method": {"name": "r²SCAN", "program": "dft", "known_error": "In our tests on 74 crystals, 83 quadrupole couplings of various elements lay typically 10% from the measured ones, and within 25% four times in five, though small ones can be far off."}, "notes": ["The gradients are for atoms at rest. Vzz is the tensor's principal value of largest size. A coupling is the size of eQVzz/h, for the isotope's tabulated quadrupole moment Q (Stone, IAEA, INDC(NDS)-0833, 2021)."], "structure": {"cell": {"a": 7.363}, "sites": [["Zr", "4a", 0, 0, 0], ["Nb", "4c", 0.25, 0.25, 0.25], ["Al", "16e", 0.6252, 0.6252, 0.6252]], "relaxed_in": "r²SCAN", "starting_structure": "a calculated one from the Alexandria database"}, "values": {"sites": {"Zr": {"Vzz_1e21_V_per_m2": 0.0}, "Nb": {"Vzz_1e21_V_per_m2": 0.0}, "Al": {"Vzz_1e21_V_per_m2": 0.32, "asymmetry": 0.0, "Vzz_axis": "along ⟨111⟩", "isotope": "27Al", "quadrupole_coupling_size_MHz": 1.13, "highest_NQR_line_MHz": 0.339}}}, "ground_state": {"method": "r²SCAN", "program": "dft", "energy_above_hull_meV_per_atom": 55, "magnetic_order": "none"}, "notes_on_the_results": {"notes": ["Among the atoms of Al, Vzz lies along 4 different directions.", "By Löwdin's projections, Al's p orbital along the axis of Vzz holds 0.69 electrons, and the two across it 0.82 each on average. These counts move charge from anions to cations, so they compare only between sites with like neighbours, and to about 0.03 electron. In our tests an imbalance of under 0.2 electron followed the gradient poorly."]}, "run_times": {"this_property": ["r²SCAN single point with electric field gradients, 2 runs (6 atoms): 8 s (12×12×12 k-mesh) and 12 s (16×16×16 k-mesh) on 4 vCPUs (AMD EPYC).", "r²SCAN single point (6 atoms, 1,024 k-points): 5 s on 4 vCPUs (AMD EPYC).", "Together these used 1.7 vCPU-minutes."]}}